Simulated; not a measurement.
{"material": "amorphous SiO₂/largely crystalline HfO₂ with an oxide layer of 50% Mg and 50% Rb", "family": "dipole layers between amorphous silica and largely crystalline hafnia", "design": {"dopant": "Rb", "codopant": "Mg", "share": 50}, "added_cations_1e14_per_cm2": {"Mg": 3.63, "Rb": 3.63}, "method": "Learned potentials made this structure. NEP89 quenched the two films, and PET-MAD relaxed them, and then, with every mass set to 25 u, melted the middle of the stack at 5000 K, held it at 3200 K for 4.5 ps, cooled it to 1400 K in 9 ps and then to 100 K, and relaxed it. r²SCAN at 500 eV (PAW, Γ point, dipole correction) then relaxed it for up to 12 steps, towards 0.12 eV/Å. Atoms tagged 0 stayed where the potentials put them, and those tagged 2 moved as one body. The undoped stacks' and crystalline oxides' values were calculated beforehand in the DFT code, with the same PAW files. A threshold shift is the vacuum step of a blank, which is the same stack with a layer of HfO₂, less this stack's.", "check_against_measurements": "This method missed its check: for six elements, differences between mean shifts were 0.32 V off, where 0.25 was allowed and predicting no change gives 0.44. That supports a large change's direction, and not its size. The other quantities are unchecked. No measured shift was compared for Rb.", "limits": "There is no silicon channel, gate metal or fixed charge, and the layer was put at the interface by hand. The potentials have no explicit long-range electrostatics. PET-MAD's energies favour large dipoles more than r²SCAN's do, so it probably exaggerates differences between layers. The slab's free faces can set its gap. The melt's height is fixed by an assumed volume for each oxide, which the added thickness mostly repeats.", "note": "This is one small glass. Its step scatters from glass to glass by 0.6 to 1.2 V, depending on the layer, so only the mean of many is a prediction. A state's shares are as the DFT code divides it among the atoms, and another division would give other shares.", "zero_of_the_shifts": "The blank only adds HfO₂ to HfO₂, which should shift nothing, yet its vacuum step lies 0.26 ± 0.05 V from that of the stack with no layer, for an unknown cause. So the zero of these shifts is unsure by about that much, and those from the blank were mostly more negative than the measured ones.", "threshold_shift_of_all_cells_V": {"mean": -1.329, "standard_error": 0.092, "cells": 126, "mean_from_the_stack_with_no_layer": -1.071}, "r2SCAN": {"vacuum_step_hafnia_less_silica_eV": -1.457, "slab_gap_eV": 3.647, "highest_filled_state_shares": {"O": 0.94, "Si": 0.01, "Hf": 0.03, "Mg": 0.0, "Rb": 0.01}, "lowest_empty_state_shares": {"O": 0.44, "Si": 0.0, "Hf": 0.56, "Mg": 0.0, "Rb": 0.0}, "threshold_shift_V": -0.092, "largest_force_left_eV_per_angstrom": 0.111, "dopants": {"Mg": {"effective_coordination_number": 3.68, "oxygen_bond_angstrom": 1.993, "share_of_its_oxygens_on_Si": 0.33, "share_of_its_oxygens_on_Hf": 0.73}, "Rb": {"effective_coordination_number": 6.46, "oxygen_bond_angstrom": 2.99, "share_of_its_oxygens_on_Si": 0.77, "share_of_its_oxygens_on_Hf": 0.5}}, "Si_O_Si_bridges": 41, "oxygens_on_one_Si": 14, "O_O_bonds": 0}, "structure_from_the_learned_potentials": {"cell_angstrom": [10.5, 10.5, 29.0], "elements": "O O Si O O O O O O O Si O O O Si Si O O Si Si O O Si Si O O Si O Si Si O Si Si Si Si Si O Si Si O Si O Si O O O O O Si O O O O O O Si O O O O O O O Si O O Si O O O O O Hf O O Hf O O O O O Hf Hf Hf O Hf O O O O Hf O O O Hf O O Hf Hf O O O O O O O Hf O O O Hf Hf Hf O O O O O O O O Hf O O O Hf Hf Hf O Hf O Hf O O Hf O O O O Hf Hf Hf O O Mg O O Mg Rb Rb O Rb O O Mg Rb O Mg", "tags": "01011101001011010000100101111100011100000000010100001111011111011111100021121221221111222221221111221121121221112112212122112112122221121122122111111111111111", "positions_angstrom": [[8.918, 8.432, 8.496], [6.707, 2.635, 13.294], [9.775, 1.052, 7.262], [7.99, 10.107, 10.316], [0.17, 8.956, 10.265], [5.79, 1.066, 11.321], [4.837, 8.443, 8.094], [7.678, 6.662, 13.562], [6.283, 1.078, 8.71], [0.777, 1.049, 6.675], [6.114, 6.378, 14.157], [5.702, 6.305, 5.666], [0.375, 0.746, 11.475], [4.977, 6.406, 10.099], [7.134, 6.383, 6.538], [2.627, 1.456, 15.599], [3.78, 4.45, 5.411], [2.109, 9.531, 5.55], [1.842, 8.138, 6.391], [5.511, 2.351, 8.064], [10.119, 6.728, 12.977], [2.535, 3.349, 7.364], [4.111, 5.93, 6.061], [9.511, 4.389, 10.419], [6.579, 3.515, 7.841], [2.117, 7.18, 10.365], [0.312, 1.632, 10.146], [3.084, 5.281, 11.718], [1.756, 8.731, 10.699], [9.052, 8.817, 10.059], [4.159, 5.885, 7.685], [8.142, 3.76, 7.563], [2.794, 3.078, 8.933], [0.739, 6.971, 17.154], [1.912, 5.606, 10.54], [8.748, 6.531, 12.234], [8.94, 2.442, 6.963], [2.239, 0.499, 6.248], [9.228, 8.556, 6.905], [8.087, 7.658, 6.136], [5.133, 6.892, 8.528], [8.111, 5.044, 6.538], [3.501, 2.99, 6.1], [4.367, 2.756, 9.133], [4.866, 2.257, 6.59], [10.229, 3.003, 10.76], [2.849, 6.98, 5.742], [5.447, 3.947, 11.306], [3.508, 9.333, 8.423], [3.264, 0.193, 7.529], [6.653, 6.576, 8.08], [2.259, 8.384, 7.96], [8.452, 7.697, 11.094], [0.294, 5.426, 10.494], [0.065, 6.396, 15.847], [6.407, 2.634, 11.763], [0.204, 7.961, 6.448], [2.448, 4.551, 9.471], [7.626, 2.338, 10.66], [5.254, 6.106, 12.768], [4.225, 1.637, 15.97], [1.236, 2.877, 19.037], [8.663, 4.085, 9.074], [6.988, 0.889, 10.179], [3.006, 9.57, 9.951], [8.504, 5.061, 11.522], [4.734, 5.425, 11.395], [1.809, 1.969, 9.565], [0.243, 9.084, 14.423], [9.102, 10.183, 6.653], [2.8, 1.732, 5.317], [9.939, 0.973, 8.882], [10.336, 8.056, 23.256], [5.1, 2.576, 20.27], [1.876, 0.601, 16.785], [6.835, 2.808, 23.258], [2.052, 2.99, 15.648], [1.588, 4.102, 23.63], [3.335, 1.333, 21.869], [9.387, 0.953, 17.476], [10.334, 9.308, 21.672], [3.336, 2.807, 23.256], [3.267, 6.241, 19.14], [0.014, 10.13, 16.201], [7.215, 8.111, 18.687], [10.183, 4.669, 19.434], [8.586, 1.663, 23.683], [3.335, 6.584, 21.871], [6.837, 6.583, 21.87], [8.584, 9.352, 23.63], [8.586, 5.471, 22.158], [10.292, 4.286, 17.524], [10.336, 6.586, 21.867], [1.584, 1.661, 23.681], [1.706, 3.947, 17.32], [2.377, 7.991, 19.456], [10.394, 1.03, 14.752], [10.232, 1.194, 19.325], [3.336, 8.057, 23.258], [5.085, 1.661, 23.682], [4.059, 9.309, 17.417], [8.63, 0.174, 20.008], [10.335, 1.334, 21.87], [0.206, 9.719, 18.655], [6.7, 4.392, 18.4], [5.086, 6.911, 23.682], [6.949, 2.834, 19.644], [6.835, 9.307, 21.674], [10.335, 4.058, 21.676], [2.139, 5.978, 17.35], [6.711, 6.32, 19.289], [0.916, 0.071, 13.262], [6.837, 8.056, 23.257], [4.99, 5.812, 20.16], [10.409, 6.782, 18.566], [5.081, 4.102, 23.631], [8.582, 4.103, 23.632], [6.681, 1.244, 18.428], [6.836, 1.334, 21.871], [1.39, 8.464, 16.889], [8.588, 6.911, 23.683], [5.085, 0.221, 22.158], [1.926, 9.088, 12.245], [1.64, 0.614, 20.086], [3.335, 4.057, 21.672], [3.19, 2.47, 19.893], [8.016, 9.883, 18.006], [1.584, 0.221, 22.155], [3.545, 3.972, 18.328], [5.085, 5.471, 22.158], [5.085, 9.351, 23.631], [8.584, 0.222, 22.157], [6.835, 4.056, 21.674], [1.614, 5.336, 20.032], [2.326, 9.736, 18.443], [1.584, 9.352, 23.628], [3.731, 0.849, 18.864], [8.491, 5.611, 20.06], [3.336, 9.306, 21.673], [10.336, 2.807, 23.258], [5.071, 0.552, 17.384], [1.585, 5.472, 22.158], [1.584, 6.911, 23.683], [9.016, 2.902, 19.664], [9.594, 7.521, 14.684], [5.949, 5.138, 15.2], [5.031, 6.529, 17.832], [5.335, 4.776, 17.011], [8.829, 3.495, 14.925], [2.4, 7.136, 14.072], [2.574, 0.829, 14.124], [4.101, 3.412, 13.757], [5.601, 7.723, 14.851], [8.94, 8.938, 16.469], [5.479, 8.12, 16.727], [6.674, 10.199, 13.749], [6.496, 9.877, 16.669], [0.214, 8.166, 19.937]]}, "structure_after_r2SCAN": {"cell_angstrom": [10.5, 10.5, 29.0], "elements": "O O Si O O O O O O O Si O O O Si Si O O Si Si O O Si Si O O Si O Si Si O Si Si Si Si Si O Si Si O Si O Si O O O O O Si O O O O O O Si O O O O O O O Si O O Si O O O O O Hf O O Hf O O O O O Hf Hf Hf O Hf O O O O Hf O O O Hf O O Hf Hf O O O O O O O Hf O O O Hf Hf Hf O O O O O O O O Hf O O O Hf Hf Hf O Hf O Hf O O Hf O O O O Hf Hf Hf O O Mg O O Mg Rb Rb O Rb O O Mg Rb O Mg", "tags": "01011101001011010000100101111100011100000000010100001111011111011111100021121221221111222221221111221121121221112112212122112112122221121122122111111111111111", "positions_angstrom": [[8.918, 8.432, 8.496], [6.756, 2.684, 13.26], [9.775, 1.052, 7.262], [8.001, 10.122, 10.311], [0.187, 8.969, 10.249], [5.798, 1.096, 11.312], [4.837, 8.443, 8.094], [7.68, 6.691, 13.52], [6.283, 1.078, 8.71], [0.777, 1.049, 6.675], [6.128, 6.415, 14.118], [5.702, 6.305, 5.666], [0.353, 0.758, 11.463], [4.979, 6.428, 10.096], [7.134, 6.383, 6.538], [2.68, 1.515, 15.544], [3.78, 4.45, 5.411], [2.109, 9.531, 5.55], [1.842, 8.138, 6.391], [5.511, 2.351, 8.064], [10.135, 6.755, 12.961], [2.535, 3.349, 7.364], [4.111, 5.93, 6.061], [9.526, 4.413, 10.402], [6.579, 3.515, 7.841], [2.135, 7.192, 10.355], [0.307, 1.646, 10.138], [3.094, 5.284, 11.697], [1.769, 8.741, 10.693], [9.067, 8.838, 10.053], [4.159, 5.885, 7.685], [8.142, 3.76, 7.563], [2.794, 3.078, 8.933], [0.807, 7.039, 17.096], [1.924, 5.619, 10.523], [8.764, 6.557, 12.22], [8.94, 2.442, 6.963], [2.239, 0.499, 6.248], [9.228, 8.556, 6.905], [8.087, 7.658, 6.136], [5.133, 6.892, 8.528], [8.111, 5.044, 6.538], [3.501, 2.99, 6.1], [4.367, 2.756, 9.133], [4.866, 2.257, 6.59], [10.243, 3.027, 10.75], [2.849, 6.98, 5.742], [5.461, 3.964, 11.275], [3.508, 9.333, 8.423], [3.264, 0.193, 7.529], [6.653, 6.576, 8.08], [2.259, 8.384, 7.96], [8.469, 7.722, 11.086], [0.304, 5.451, 10.456], [0.11, 6.469, 15.8], [6.425, 2.658, 11.738], [0.204, 7.961, 6.448], [2.449, 4.552, 9.462], [7.639, 2.35, 10.635], [5.252, 6.123, 12.747], [4.273, 1.713, 15.93], [1.314, 2.939, 18.961], [8.663, 4.085, 9.074], [6.994, 0.9, 10.174], [3.016, 9.577, 9.946], [8.53, 5.083, 11.513], [4.741, 5.437, 11.377], [1.81, 1.971, 9.566], [0.294, 9.138, 14.385], [9.102, 10.183, 6.653], [2.8, 1.732, 5.317], [9.939, 0.973, 8.882], [10.403, 8.144, 23.19], [5.175, 2.668, 20.218], [1.945, 0.666, 16.737], [6.903, 2.896, 23.192], [2.101, 3.05, 15.579], [1.656, 4.189, 23.564], [3.403, 1.421, 21.803], [9.448, 1.014, 17.421], [10.401, 9.395, 21.606], [3.403, 2.895, 23.19], [3.337, 6.313, 19.067], [0.076, 10.189, 16.161], [7.268, 8.196, 18.637], [10.251, 4.757, 19.368], [8.653, 1.75, 23.616], [3.403, 6.672, 21.804], [6.904, 6.671, 21.804], [8.652, 9.439, 23.564], [8.653, 5.559, 22.092], [10.369, 4.36, 17.464], [10.404, 6.673, 21.8], [1.652, 1.748, 23.614], [1.774, 4.006, 17.255], [2.441, 8.059, 19.393], [10.489, 1.099, 14.712], [10.3, 1.277, 19.254], [3.403, 8.145, 23.191], [5.153, 1.749, 23.616], [4.124, 9.386, 17.369], [8.692, 0.267, 19.945], [10.402, 1.422, 21.804], [0.284, 9.802, 18.596], [6.763, 4.455, 18.349], [5.154, 6.999, 23.616], [7.029, 2.902, 19.585], [6.902, 9.394, 21.608], [10.402, 4.146, 21.61], [2.202, 6.044, 17.284], [6.774, 6.396, 19.219], [0.979, 0.114, 13.232], [6.904, 8.144, 23.191], [5.061, 5.913, 20.1], [10.489, 6.853, 18.514], [5.149, 4.19, 23.565], [8.65, 4.191, 23.566], [6.731, 1.318, 18.377], [6.903, 1.422, 21.804], [1.451, 8.532, 16.835], [8.655, 6.998, 23.616], [5.153, 0.308, 22.091], [1.955, 9.104, 12.231], [1.705, 0.687, 20.03], [3.403, 4.145, 21.606], [3.272, 2.558, 19.839], [8.048, 9.968, 17.942], [1.652, 0.309, 22.089], [3.616, 4.057, 18.267], [5.153, 5.559, 22.092], [5.152, 9.439, 23.564], [8.652, 0.31, 22.091], [6.903, 4.144, 21.608], [1.693, 5.402, 19.968], [2.404, 9.814, 18.406], [1.651, 9.439, 23.562], [3.819, 0.923, 18.834], [8.554, 5.695, 19.993], [3.403, 9.393, 21.607], [10.403, 2.895, 23.192], [5.126, 0.629, 17.329], [1.652, 5.559, 22.092], [1.652, 6.999, 23.616], [9.089, 2.987, 19.608], [9.625, 7.596, 14.66], [5.979, 5.186, 15.164], [5.096, 6.6, 17.766], [5.384, 4.824, 16.978], [8.961, 3.581, 14.825], [2.453, 7.177, 14.054], [2.656, 0.864, 14.075], [4.151, 3.471, 13.731], [5.61, 7.77, 14.79], [8.991, 9.01, 16.42], [5.524, 8.192, 16.662], [6.592, 10.222, 13.68], [6.542, 9.953, 16.59], [0.275, 8.253, 19.863]]}, "run_times": ["melt and quench of 2 cells with the learned potential PET-MAD, 64 runs (158 atoms): 4,064 to 5,571 s each on 4 vCPUs (AMD EPYC).", "r²SCAN relaxation, 126 runs (158 atoms): 115 to 1,168 s each on 16 vCPUs (AMD EPYC, Intel Xeon).", "HSE06 single point, 4 runs (158 atoms): 514 to 966 s each on 16 vCPUs (AMD EPYC, Intel Xeon)."]}